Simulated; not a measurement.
{"formula": "Zr3Cu4Ge4", "space_group": "Immm", "property": "band gap", "method": {"name": "HSE06, without phonons or spin–orbit coupling", "program": "dft", "known_error": "In our tests HSE06 closed several narrow gaps, of up to 0.3 eV, and an optical one of 0.75 eV. A zero can also be false where the real crystal has a lower symmetry."}, "values": {"band_gap_eV": 0.0}, "structure": {"cell": {"a": 3.995, "b": 6.507, "c": 13.293}, "sites": [["Zr", "2a", 0, 0, 0], ["Zr", "4j", 0.5, 0, 0.3753], ["Cu", "8l", 0, 0.308, 0.3293], ["Ge", "4h", 0, 0.1989, 0.5], ["Ge", "4i", 0, 0, 0.2161]], "relaxed_in": "r²SCAN", "starting_structure": "a calculated one, made by putting other elements into a structure from the Materials Project or the Crystallography Open Database and relaxing it with the learned potential PET-OMat"}, "ground_state": {"method": "r²SCAN", "program": "dft", "energy_above_hull_meV_per_atom": 16, "band_gap_eV": 0.0, "magnetic_order": "none"}, "run_times": {"this_property": ["HSE06 single point with band energies (11 atoms, 80 k-points, bands at 7 k-points): 29 s on 16 vCPUs (AMD EPYC)."]}}